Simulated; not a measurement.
{"formula": "C18H12N4O4", "space_group": "P-1", "property": "relaxed structure and formation energy", "method": {"name": "r²SCAN+rVV10", "program": "dft", "known_error": "On molecular and organic crystals with hydrogen in our tests, none with a Hubbard U, it put 14 formation energies 0.1 eV per atom below their measured enthalpies, and made volumes 5% too small, on average. Its competing phases and elements may have used any of our builds. Put on one zero, their energies agreed within 0.13 meV per atom in nine of ten, but about one magnetic run in fifty ended in another state."}, "notes": ["The hull is built from a list of measured and predicted phases of these elements, in the same method. Most of those were relaxed by a learned potential and then loosely by DFT, which in a few left the potential's cell as it was.", "The formation energy leaves out zero-point energy, which matters with so much hydrogen.", "The cohesive energy is relative to free atoms, and not to free molecules.", "An organic compound can lie far above the hull and still keep, since its bonds change only over high barriers.", "The groups are judged by their atoms' distances, and leave out bonds to metals.", "A label such as C1 counts that element's sites, in the structure's order.", "The formation energy is relative to graphite, H₂ molecules, O₂ molecules and N₂ molecules.", "Our list of phases has no other structure of this formula, so none was compared.", "In a crystal of molecules, the gap in r²SCAN+rVV10 was typically 35 to 45% narrower than by G₀W₀ in our tests."], "structure": {"cell": {"a": 7.238, "b": 8.963, "c": 12.708, "alpha": 100.6, "beta": 93.98, "gamma": 116.46}, "sites": [["C", "2i", 0.1333, -0.0013, 0.2241], ["C", "2i", 0.1415, 0.9046, 0.298], ["C", "2i", 0.2005, 0.1738, 0.2619], ["C", "2i", 0.2103, 0.9779, 0.4091], ["C", "2i", 0.2156, 0.4382, 0.1998], ["C", "2i", 0.2136, 0.8719, 0.4867], ["C", "2i", 0.2263, 0.2666, 0.0794], ["C", "2i", 0.2476, 0.5383, 0.6415], ["C", "2i", 0.2614, 0.5369, 0.0188], ["C", "2i", 0.2626, 0.4764, 0.91], ["C", "2i", 0.2706, 0.2527, 0.3721], ["C", "2i", 0.2732, 0.1543, 0.4447], ["C", "2i", 0.2743, 0.6981, 0.0555], ["C", "2i", 0.2735, 0.5782, 0.8375], ["C", "2i", 0.2839, 0.7963, 0.9814], ["C", "2i", 0.2837, 0.7404, 0.8714], ["C", "2i", 0.2968, 0.8495, 0.7935], ["C", "2i", 0.3508, 0.2053, 0.6413], ["H", "2i", 0.0971, 0.8581, 0.5399], ["H", "2i", 0.0733, 0.9379, 0.1386], ["H", "2i", 0.0903, 0.7684, 0.2694], ["H", "2i", 0.1664, 0.7826, 0.7248], ["H", "2i", 0.1803, 0.7438, 0.4432], ["H", "2i", 0.2564, 0.3527, 0.8809], ["H", "2i", 0.2792, 0.7461, 0.1407], ["H", "2i", 0.294, 0.9665, 0.8337], ["H", "2i", 0.2939, 0.9219, 0.0094], ["H", "2i", 0.3209, 0.3883, 0.4024], ["H", "2i", 0.3656, 0.9287, 0.54], ["H", "2i", 0.4411, 0.8868, 0.759], ["O", "2i", 0.2021, 0.5373, 0.2717], ["O", "2i", 0.2278, 0.1625, 0.0066], ["O", "2i", 0.2249, 0.5466, 0.5512], ["O", "2i", 0.3703, 0.1941, 0.7313], ["N", "2i", 0.1973, 0.2718, 0.1888], ["N", "2i", 0.2483, 0.4343, 0.0911], ["N", "2i", 0.2757, 0.5124, 0.7298], ["N", "2i", 0.3405, 0.2383, 0.5541]], "relaxed_in": "r²SCAN+rVV10", "before_relaxation": {"source": "a measured one from the Crystallography Open Database", "space_group": "P-1", "cell": {"a": 7.454, "b": 9.095, "c": 12.76, "alpha": 99.71, "beta": 93.58, "gamma": 114}, "sites": [["C", "2i", 0.1364, 0.0068, 0.233], ["C", "2i", 0.1443, 0.9121, 0.3052], ["C", "2i", 0.1977, 0.1753, 0.2669], ["C", "2i", 0.211, 0.9805, 0.4124], ["C", "2i", 0.2142, 0.4297, 0.1983], ["C", "2i", 0.2149, 0.8782, 0.4903], ["C", "2i", 0.2195, 0.268, 0.083], ["C", "2i", 0.2456, 0.5409, 0.6426], ["C", "2i", 0.2572, 0.5349, 0.019], ["C", "2i", 0.2581, 0.4789, 0.914], ["C", "2i", 0.266, 0.249, 0.3725], ["C", "2i", 0.2699, 0.1501, 0.4445], ["C", "2i", 0.2718, 0.6903, 0.0544], ["C", "2i", 0.2746, 0.5797, 0.8389], ["C", "2i", 0.2889, 0.7898, 0.9839], ["C", "2i", 0.2911, 0.7407, 0.873], ["C", "2i", 0.3134, 0.854, 0.7935], ["C", "2i", 0.3565, 0.2035, 0.6378], ["H", "2i", 0.077, 0.8448, 0.5237], ["H", "2i", 0.0826, 0.9489, 0.1502], ["H", "2i", 0.0923, 0.7796, 0.2752], ["H", "2i", 0.192, 0.7883, 0.7258], ["H", "2i", 0.2183, 0.7708, 0.4489], ["H", "2i", 0.2424, 0.3526, 0.8881], ["H", "2i", 0.2686, 0.7344, 0.1381], ["H", "2i", 0.3001, 0.9597, 0.8336], ["H", "2i", 0.302, 0.9075, 0.0152], ["H", "2i", 0.3178, 0.3829, 0.4001], ["H", "2i", 0.3422, 0.9415, 0.5518], ["H", "2i", 0.4598, 0.8927, 0.765], ["O", "2i", 0.2064, 0.5331, 0.2682], ["O", "2i", 0.2232, 0.1609, 0.009], ["O", "2i", 0.2264, 0.5507, 0.5553], ["O", "2i", 0.3751, 0.1932, 0.7279], ["N", "2i", 0.1931, 0.2693, 0.1926], ["N", "2i", 0.2411, 0.4301, 0.0889], ["N", "2i", 0.2766, 0.5092, 0.7307], ["N", "2i", 0.3421, 0.2403, 0.5496]]}}, "values": {"formation_energy_eV_per_atom": -0.171, "energy_above_hull_meV_per_atom": 252, "cohesive_energy_eV_per_atom": 5.36, "band_gap_eV": 3.27, "gap_is_direct": false, "least_direct_gap_eV": 3.31, "density_g_per_cm3": 1.62, "volume_Å3_per_atom": 9.4, "magnetic_order": "none", "covalent_groups_of_non_metals_per_formula_unit": {"C18H12N4O4": 1}, "dimensions_of_bonding": 0, "is_polar": false, "nearest_neighbours_Å": {"C–H": 1.08, "C–O": 1.17, "C–N": 1.21, "C–C": 1.39}, "neighbours": {"C1, C2, C10, C11, C13 and C15": "1 H at 1.08 Å and 2 C at 1.39 Å (C–C–C 119 to 123°)", "C3, C9, C12 and C14": "2 C at 1.39 to 1.41 Å and 1 N at 1.39 to 1.40 Å", "C4 and C16": "3 C at 1.39 to 1.50 Å", "C5 and C7": "1 O at 1.19 Å and 2 N at 1.42 Å", "C6 and C17": "3 H at 1.09 to 1.10 Å and 1 C at 1.49 to 1.50 Å", "C8 and C18": "1 O at 1.17 Å and 1 N at 1.21 Å (O–C–N 172°)", "H1, H2, H3, H4, H5, H6, H7, H8, H9, H10, H11 and H12": "1 C at 1.08 to 1.10 Å", "O1, O2, O3 and O4": "1 C at 1.17 to 1.19 Å", "N1 and N2": "3 C at 1.39 to 1.42 Å", "N3 and N4": "2 C (1 at 1.21 and 1 at 1.39 Å) (138 to 139° apart)"}, "lowest_mixture_of_other_formulas": [{"formula": "NH4CH2O2N", "space_group": "Ibam", "share_of_atoms": 0.579, "formation_energy_eV_per_atom": -0.731, "structure_is_from": "the Materials Project"}, {"formula": "C", "share_of_atoms": 0.421}], "energy_above_that_mixture_meV_per_atom": 252}, "measured": ["Measured at 298 K: a = 7.454 Å, b = 9.095 Å, c = 12.760 Å, α = 99.71°, β = 93.58° and γ = 114.00° (Vella-Zarb and Dinnebier, Acta Crystallographica B, 2012; COD 2105086). The relaxed volume is 7.3% smaller. In the measured cell, the relaxed fractional coordinates put every atom but H within 0.12 Å of its measured place, and every H within 0.29 Å. A measured place of H is often rough, above all where it was found with X-rays, which hardly see H and put it too near the atom that it is bonded to. One C atom's nearest C in the measured crystal lies at 1.35 Å, and in the relaxed one those two lie 1.39 Å apart. One C atom's nearest O in the measured crystal lies at 1.14 Å, and in the relaxed one those two lie 1.17 Å apart. Either the calculation or the measurement may be at fault, since published coordinates are often much less sure than the cell.", "Measured: volume 10.31 Å³/atom (298 K, diffraction)."], "notes_on_the_results": {"notes": ["DFT reaches this structure both by itself and after a learned potential has taken the relaxation's first steps. No distortion of lower symmetry was looked for, except any that an order of spins or orbitals brings, so the crystal may be unstable against one.", "Its volume ends 7% smaller than in the measured structure from which it began. The calculation leaves out thermal and zero-point expansion.", "The strongest bonds, judged by their lengths, form separate C₁₈H₁₂O₄N₄ groups, and the shortest contact between those is H–H at 2.23 Å. Between atoms other than H it is O–O at 2.96 Å.", "No moments survive from a start with parallel spins.", "The band gap is indirect, from the zone-boundary point k = (0.5, −0.5, 0.5) to a point near k = (0.17, −0.47, 0.33). The least direct gap lies at a point near k = (0.28, −0.54, 0.39). Here k is in the reciprocal axes of the conventional cell."]}, "run_times": {"relaxation_and_ground_state": ["The learned potential PET-MAD, first guess at the structure, which DFT may not use (76 atoms): 56 s on 4 vCPUs (AMD EPYC).", "r²SCAN+rVV10 single point, 2 runs (76 atoms, 18 k-points, spin-polarised): 17 to 23 s each on 16 vCPUs.", "r²SCAN+rVV10 relaxation, 5 runs (76 atoms): from 18 s (12 k-points, 2 steps) to 38 s (18 k-points, 16 steps) on 16 vCPUs, summing to 2.2 min.", "r²SCAN+rVV10 single point with band energies, 2 runs (76 atoms, 18 k-points): 51 s (bands at 96 k-points) and 1.7 min (bands at 74 k-points) on 16 vCPUs.", "Together these used 90 vCPU-minutes."]}}